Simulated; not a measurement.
{"formula": "Y4Ru2In5", "space_group": "P2/m", "property": "Mössbauer parameters", "of": {"nucleus": "99Ru"}, "method": {"name": "r²SCAN", "program": "dft", "known_error": "In our tests its isomer shifts missed 11 measured ones by 0.06 mm/s on average, of a range of 1.9."}, "notes": ["The parameters are for atoms at rest. Velocities are for the γ ray of 89.4 keV. The coupling is eQVzz, for the excited level's tabulated quadrupole moment Q of +231 mb (Stone, IAEA, INDC(NDS)-0833, 2021).", "The isomer shift is against Ru metal, from the density at the nucleus by a straight line that is fitted to the measured shifts of 11 sites. Four of those are complex ions, which we calculated in salts of our own choice. We haven't compared this nucleus's calculated couplings with measured ones.", "Spin–orbit coupling is left out, which can move the gradients at and beside In. In our tests it moved some heavy elements' by next to nothing, and Bi's in Bi₂Se₃ by over half.", "Where the asymmetry is near 1, the signs and Vzz's axis say little."], "caution": "Some of these results are doubtful; see the notes after them.", "values": {"sites": {"Ru": {"isomer_shift_mm_per_s": -0.09, "quadrupole_coupling_mm_per_s": 0.55, "Vzz_1e21_V_per_m2": 7.04, "asymmetry": 0.83, "Vzz_axis": "along b"}}}, "structure": {"cell": {"a": 7.685, "b": 3.6, "c": 9.623, "beta": 93.96}, "sites": [["Y", "2m", 0.2821, 0, 0.5539], ["Y", "2m", 0.3289, 0, 0.1497], ["Ru", "2n", 0.4282, 0.5, 0.3575], ["In", "1b", 0, 0.5, 0], ["In", "2n", 0.0533, 0.5, 0.3236], ["In", "2n", 0.3209, 0.5, 0.8437]], "relaxed_in": "r²SCAN", "starting_structure": "a calculated one from the Alexandria database"}, "ground_state": {"method": "r²SCAN", "program": "dft", "energy_above_hull_meV_per_atom": 65, "magnetic_order": "none"}, "notes_on_the_results": {"notes": ["At Ru, a coarser mesh of k-points changes the quadrupole coupling by 0.03 mm/s.", "By Löwdin's projections, Ru's d orbitals hold 7.57 electrons, and dxy + dx²−y² − (dxz + dyz)/2 − dz² is −0.03, with z along the axis of Vzz. These counts move charge from anions to cations, so they compare only between sites with like neighbours, and to about 0.03 electron. A positive imbalance makes Vzz more positive, but uneven p orbitals, which aren't counted, often outweigh it."]}, "run_times": {"this_property": ["r²SCAN single point with electric field gradients, 2 runs (11 atoms): 11 s (320 k-points) and 23 s (720 k-points) on 16 vCPUs (AMD EPYC).", "r²SCAN single point (11 atoms, 320 k-points): 17 s on 16 vCPUs (AMD EPYC).", "Together these used 14 vCPU-minutes."]}}